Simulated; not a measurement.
{"formula": "Sr2ZnHfS5", "space_group": "Cmc2_1", "property": "refractive index and optical absorption", "method": {"name": "r²SCAN by independent particles, moved to HSE06's gap, without excitons, local fields, phonons or spin–orbit coupling", "program": "dft", "known_error": "In our tests on 54 crystals with direct gaps over 1.2 eV, it missed the refractive index measured below the gap by 3% on average, while Abbe numbers were about a quarter too high, and absorption near the edge was often only half the measured."}, "notes": ["The onsets share the error of HSE06's gap. In our tests on 150 semiconductors to which it gave 1 to 4 eV, HSE06 missed the measured gap by 0.3 eV on average, and was up to about 1 eV too narrow in ionic ones.", "The remaining notes are on the crystal's structure and ground state.", "The gap in r²SCAN is typically 20 to 30% too narrow, by our tests."], "caution": "Some of these results are doubtful; see the notes after them.", "values": {"refractive_index_at_long_wavelengths": 2.4, "electronic_permittivity": 5.78, "refractive_index_at_589_nm": 2.58, "refractive_index_at_589_nm_by_polarisation": {"along a": 2.68, "along b": 2.57, "along c": 2.49}, "birefringence_at_long_wavelengths": 0.113, "birefringence_at_589_nm": 0.197, "abbe_number": null, "onset_of_direct_absorption_at_1_per_μm_eV": 2.42, "onset_above_band_gap_eV": 0.5, "onset_of_direct_absorption_at_10_per_μm_eV": 3.78, "direct_absorption_at_589_nm_per_μm": 0.32, "efficiency_of_an_ideal_solar_cell_0.5_μm_thick_by_direct_absorption_percent": 11.8}, "structure": {"cell": {"a": 3.875, "b": 17.241, "c": 12.283}, "sites": [["Sr", "4a", 0, 0.1078, 0], ["Sr", "4a", 0, 0.1255, 0.3705], ["Zn", "4a", 0, 0.4447, 0.237], ["Hf", "4a", 0, 0.2109, 0.6643], ["S", "4a", 0, 0.0612, 0.6338], ["S", "4a", 0, 0.2845, 0.0247], ["S", "4a", 0, 0.3037, 0.3048], ["S", "4a", 0, 0.3539, 0.6794], ["S", "4a", 0, 0.4999, 0.4023]], "relaxed_in": "r²SCAN", "starting_structure": "a calculated one from the Alexandria database"}, "ground_state": {"method": "r²SCAN", "program": "dft", "energy_above_hull_meV_per_atom": 24, "magnetic_order": "none"}, "notes_on_the_results": {"notes": ["Every transition is moved up by 0.55 eV, which makes the least direct gap 2.00 eV, as in HSE06. The band gap in HSE06 is 1.92 eV, and without phonons nothing is absorbed between the two.", "The transition across r²SCAN's least direct gap, at Γ, is weak: its Kane energy 2|p|²/m is 0.02 eV, as a mean over polarisations (0.00 along a, 0.06 along b and 0.00 along c). The first transition at that point whose mean Kane energy is 1 eV or more lies 1.38 eV higher.", "Direct absorption that is under 1 per μm, but can still matter in a thick piece, begins at the least direct gap of 2.00 eV.", "Some polarisation reaches 1 per μm at 2.13 eV, but from 2.15 to 2.39 eV none does, and only at 3.33 eV do they all. By axis, it is first reached at 2.13 eV along a, 3.33 eV along b and 2.46 eV along c. In between, the strongest absorption falls back to 0.64 per μm, at 2.35 eV.", "Up to 9 eV, the mean ε₂, smoothed, has peaks of 8.1 at 4.1 eV and 8.6 at 6.8 eV.", "Light of 589 nm lies above the direct gap, so the index there is the real part of a complex one, which we haven't tested and which can change fast with the wavelength. The mean index rises by 0.1157 from 656 to 486 nm, for an Abbe number of 13.7, which doesn't count, since the crystal absorbs at or near those wavelengths.", "Sunlight (AM1.5G) offers 16.5 mA/cm² above the band gap of 1.92 eV, of which a film 500 nm thick on a mirror, with no reflection at its front, absorbs 8.0 by direct transitions. With only the radiative loss of a perfect absorber with that gap, a film's efficiency would be 11.8%.", "A weaker band lies below the main absorption, and the onset at 1 per μm may be either's."]}, "run_times": {"this_property": ["HSE06 single point with band energies (18 atoms, 81 k-points, bands at 3 k-points): 62 s on 32 vCPUs (AMD EPYC).", "r²SCAN single point with independent-particle optics, 2 runs (18 atoms, 81 k-points): 65 s (1 k-point for the optics, 57 empty bands) and 16 min (107 empty bands) on 4 vCPUs (AMD EPYC).", "Together these used 1.7 vCPU-hours."]}}